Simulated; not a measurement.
{"formula": "BeGeAsP", "space_group": "Cc", "property": "piezoelectric response", "method": {"name": "r²SCAN, from the Berry phases and stresses of strained cells, the Born charges and the vibrations at Γ, at 0 K", "program": "dft", "known_error": "In our tests of r²SCAN on three crystals like wurtzite, d₃₃ was 2 to 20% from the measured one, and a soft crystal's coefficients, or those whose electrons' and atoms' parts largely cancel, can be much further off."}, "notes": ["The coefficients are the independent ones of one domain, in Voigt's notation, with x along a and y in the plane of a and b. e is for a held strain, and d for a free crystal."], "caution": "Some of these results are doubtful; see the notes after them.", "values": {"largest_longitudinal_e_C_per_m2": 0.21, "largest_longitudinal_d_pC_per_N": 1.3, "largest_shear_d_pC_per_N": 1.9, "size_of_hydrostatic_d_pC_per_N": 0.6, "largest_longitudinal_g_mV_m_per_N": 12.4, "largest_thickness_coupling_k2_percent": 0.2, "largest_shear_thickness_coupling_k2_percent": 0.3, "largest_clamped_film_e31f_C_per_m2": 0.18, "largest_harvesting_figure_GPa": 0.3, "e_C_per_m2": {"e11": -0.05, "e12": -0.04, "e13": -0.05, "e15": 0.15, "e24": -0.14, "e26": 0.02, "e31": 0.14, "e32": -0.13, "e33": 0.0, "e35": -0.01}, "d_pC_per_N": {"d11": -0.2, "d12": -0.2, "d13": -0.2, "d15": 1.9, "d24": -1.8, "d26": 0.3, "d31": 0.9, "d32": -0.8, "d33": 0.0, "d35": -0.1}, "elastic_constants_GPa": {"C11": 178, "C12": 21.8, "C13": 51.1, "C22": 178, "C23": 51.2, "C33": 151, "C44": 77.8, "C55": 77.8, "C66": 47.8, "C15": 0.4, "C25": -0.3, "C35": -0.6, "C46": -0.7}}, "structure": {"cell": {"a": 7.485, "b": 7.485, "c": 6.491, "beta": 125.17}, "sites": [["Be", "4a", 0, 0.1336, 0], ["Ge", "4a", 0.0134, 0.3802, 0.5], ["As", "4a", 0.1179, 0.1106, 0.7502], ["P", "4a", 0.1448, 0.3625, 0.2499]], "relaxed_in": "r²SCAN", "starting_structure": "a calculated one from the Open Quantum Materials Database"}, "ground_state": {"method": "r²SCAN", "program": "dft", "energy_above_hull_meV_per_atom": 3, "magnetic_order": "none"}, "notes_on_the_results": {"notes": ["The longitudinal e is largest in size along (x, y, z) = (−0.83, 0.00, 0.56), at +0.21 C/m². Of that, +0.62 comes from the electrons with the atoms held, and −0.41 from the atoms' shifts.", "A plate's most nearly longitudinal thickness vibration has a coupling k² of up to 0.2%, with the plate's normal along (x, y, z) = (−0.84, 0.00, 0.55). Along it, the static permittivity with the cell held is 11.6, and the stiffness against stretching is 187 GPa. A shear thickness vibration's k² is up to 0.3%, with the normal along a. Its motion is along (x, y, z) = (0.00, 0.00, 1.00), with an e of 0.15 C/m² in size and a stiffness at zero field of 77.8 GPa. The static permittivity along that normal is 11.4.", "In a film that its substrate holds in the plane, the transverse coefficient e₃₁,f, which is the charge on its faces for a stretch in the plane, is up to 0.18 C/m² in size, with the film's normal along (x, y, z) = (−0.71, −0.71, 0.01). With that normal, e₃₁,f is +0.18 C/m² for a stretch along (x, y, z) = (−0.51, 0.52, 0.69), against −0.11 for one across that. Of the +0.18, +0.50 comes from the electrons with the atoms held, and −0.32 from the atoms' shifts. The harvesting figure e₃₁,f²/ε is up to 0.3 GPa, with the normal along (x, y, z) = (−0.71, −0.71, 0.00), where the film's relative permittivity is 11.4.", "In size, the largest longitudinal d is 1.3 pC/N, along (x, y, z) = (−0.82, 0.00, 0.57). The largest voltage coefficient g of a plate with electrodes on its faces, which is d over the free crystal's permittivity, both along its normal, is 12.4 mV m/N, along (x, y, z) = (−0.83, 0.00, 0.56). The largest shear coefficient of any cut is 1.9 pC/N in size, with the field along a, and the shear in a plane that contains the field. The hydrostatic coefficient, which is the polarisation that an equal pressure on all sides gives, is 0.6 pC/N in size.", "The electrons' and the atoms' parts largely cancel, so e and the figures that follow from it are rough.", "The remaining notes are on the crystal's structure and ground state.", "At its size, the gap in r²SCAN is typically 20 to 40% too narrow, by our tests, and can be under half the real one."]}, "run_times": {"this_property": ["r²SCAN DFPT Γ-point phonons, permittivity and Born charges with their ground state (8 atoms, 147 k-points, 686-point k-mesh for the density and further k-points of its own for the field's response): 1.8 min on 16 vCPUs (AMD EPYC).", "r²SCAN single point with Berry-phase polarisation, 9 runs (8 atoms, 245 k-points): 41 to 67 s each on 4 vCPUs (AMD EPYC), summing to 8.2 min.", "Together these used 61 vCPU-minutes."]}}